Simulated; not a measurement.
{"formula": "Tl3PO4", "space_group": "P6_3", "property": "Pockels effect", "method": {"name": "r²SCAN perturbation theory for χ⁽²⁾, the Raman tensors, the Born charges and the vibrations at Γ, in a clamped cell at 0 K and at low optical frequency", "program": "The DFT code, with our own scripts for combining those by Veithen, Gonze and Ghosez's formula", "known_error": "In our tests on ten bulk crystals with gaps over 1.5 eV in r²SCAN, a main entry was typically 16% from the measured one and 0.6 to 1.3 times it, but three or four times off against films of AlN and GaN, and other entries were rougher."}, "notes": ["r is in Voigt's notation, with x along a and z along c. Symmetry gives the entries that aren't listed, and all change sign in the inverted crystal.", "Each largest value is over all polarisations of the light and directions of the field. The field's sense, which isn't given, is the one that makes r positive, and its parts' signs follow that.", "A field E changes the refractive index n by −n³rE/2.", "The tests that give the known error had no compound of Tl.", "The values leave out spin–orbit coupling.", "The remaining notes are on the crystal's structure and ground state.", "The gap in r²SCAN is typically 20 to 30% too narrow, by our tests.", "With spin–orbit coupling a gap in r²SCAN is usually too narrow, so it needn't be nearer the real one than the gap without."], "values": {"largest_r_pm_per_V": 8.58, "largest_n3r_pm_per_V": 79.6, "largest_n3r_over_the_permittivity_along_the_field_pm_per_V": 4.46, "of_the_largest_r": {"light_polarised": "along c", "field": "along c", "electrons_part_pm_per_V": 2.37, "ions_part_pm_per_V": 6.21, "clamped_permittivity_along_the_field": 17.8, "vibrations_that_give_most": [{"frequency_cm-1": 33, "part_pm_per_V": 3.9, "kinetic_energy": "83% on Tl and 14% on O"}, {"frequency_cm-1": 86, "part_pm_per_V": 3.06, "kinetic_energy": "73% on Tl and 22% on O"}, {"frequency_cm-1": 101, "part_pm_per_V": -1.55, "kinetic_energy": "53% on Tl and 38% on O"}]}, "r_pm_per_V": {"r33": 8.58, "r51": -1.2, "r13": -0.43, "r41": -0.23}, "electrons_parts_pm_per_V": {"r33": 2.37, "r51": -0.59, "r13": -0.62, "r41": 0.0}, "ions_parts_pm_per_V": {"r33": 6.21, "r51": -0.61, "r13": 0.19, "r41": -0.23}, "refractive_indices_for_light_polarised": {"across c": 2.046, "along c": 2.101}}, "structure": {"cell": {"a": 8.527, "c": 5.088}, "sites": [["Tl", "6c", 0.0904, 0.3594, 0], ["P", "2b", "1/3", "2/3", 0.4871], ["O", "2b", "1/3", "2/3", 0.1794], ["O", "6c", 0.1383, 0.5374, 0.5829]], "relaxed_in": "r²SCAN", "starting_structure": "a calculated one from the Materials Project"}, "ground_state": {"method": "r²SCAN", "program": "dft", "energy_above_hull_meV_per_atom": 0, "magnetic_order": "none"}, "notes_on_the_results": {"notes": ["The electrons' response keeps r²SCAN's own gap, which is about 3.0 eV on its k-mesh, though a mesh can miss the band edges. The cell is clamped, as above its acoustic resonances, so the part that a piezoelectric strain adds is left out.", "An assumed error of 0.06 eV/Å² in the force constants could change the largest r by about 1.01 pm/V.", "The product n³r is largest for about the same light and field as r.", "The ratio of n³r to the clamped permittivity along the field is largest for about the same light and field as r."]}, "run_times": {"this_property": ["r²SCAN DFPT Raman tensors and χ⁽²⁾ with their ground state (16 atoms, 12 k-points, 45-point k-mesh for the density and further k-points of its own for the field's response): 40 s on 16 vCPUs (AMD EPYC).", "r²SCAN DFPT Γ-point phonons, permittivity and Born charges with their ground state (16 atoms, 45 k-points, further k-points of its own for the field's response): 36 s on 16 vCPUs (AMD EPYC).", "Together these used 20 vCPU-minutes."]}}